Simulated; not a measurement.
{"formula": "FeRhIr2", "space_group": "I4/mmm", "property": "optical response and colour of a metal", "method": {"name": "r²SCAN", "program": "dft", "known_error": "In our tests on 21 metals, its reflectance near 633 nm missed the measured one by 4 percentage points in the median, but by 19 to 28 in copper, TiN and AuAl₂, and in an earlier test by 38 in VN."}, "notes": ["The spectrum is that of independent particles, without local fields or spin–orbit coupling. The free electrons' damping isn't calculated, but taken as 0.1 eV. The transitions between bands are smeared by 0.1 eV, and their lifetimes, which would smooth peaks and dips, are left out.", "A reflectance is a flat surface's at normal incidence, and the colour is that of its mirror reflection in daylight. They and ε are means over polarisations. The film is free-standing and has that mean ε, and the sunlight is AM1.5G. The sphere is far smaller than the wavelength, and a value for a range is a mean over photon energy.", "These are the figures of the magnetic order that is given, and can change much with that order. The plasma energy and colour can be far off if the moments are false.", "The lowest plasmon is taken as the first energy at which ε₁ rises through zero with an ε₂ under 2, or under 5 if that zero is sharp.", "The remaining notes are on the crystal's structure and ground state.", "r²SCAN puts the magnetic metals Cr, Fe and Co too low in energy beside many of their compounds, so one that has been made can seem unstable, most of all where that element is among its competing phases.", "r²SCAN can give a metal moments that are too large, or that the real one lacks, and can choose the wrong order."], "structure": {"cell": {"a": 3.807, "c": 7.54}, "sites": [["Fe", "2a", 0, 0, 0], ["Rh", "2b", 0, 0, 0.5], ["Ir", "4d", 0, 0.5, 0.25]], "relaxed_in": "r²SCAN", "starting_structure": "a calculated one from the Alexandria database"}, "values": {"unscreened_plasma_energy_of_free_electrons_eV": 5.75, "least_unscreened_plasma_energy_over_polarisations_eV": 5.16, "polarisation_of_plasmon_and_onset": "across c", "lowest_plasmon_eV": null, "interband_onset_eV": null, "reflectance_percent": {"450 nm": 73, "550 nm": 71, "633 nm": 70, "650 nm": 70}, "permittivity_at_633_nm": {"ε1": -12, "ε2": 43}, "interband_ε2": {"0.5 eV": 115, "0.75 eV": 112, "1 eV": 75, "1.25 eV": 59, "1.5 eV": 51, "2 eV": 42, "3 eV": 20, "5 eV": 6.2}, "plasmonic_quality_−ε1/ε2_at_633_nm": 0.28, "colour_CIELAB": {"L*": 88, "a*": -1, "b*": -1, "C*": 2}, "sunlight_absorbed_by_an_opaque_piece_percent": 27, "daylight_through_a_10_nm_film_percent": 8, "width_of_hyperbolic_range_eV": 0.0, "absorption_of_a_small_sphere_in_water_um2_per_um3": {"400 to 700 nm": 7.2, "700 to 1350 nm": 2.4}, "mean_interband_ε2_from_800_to_2500_nm": 81}, "ground_state": {"method": "r²SCAN", "program": "dft", "energy_above_hull_meV_per_atom": 36, "magnetic_order": "ferromagnetic"}, "notes_on_the_results": {"notes": ["The free electrons' plasma energy is 5.75 eV (6.0 across c and 5.2 along c). The plasmon is given for light polarised across c, where the crystal conducts best. That polarisation's ε₁ first rises through zero at 9.50 eV, but with an ε₂ of 2.9 that is too damped to count as a plasmon. With such a loss a zero counts only if its width is under a fifth of its energy, and this one's width is 7.52 eV. That polarisation has no plasmon up to 24 eV.", "For light polarised across c, the ε₂ of the transitions between bands is already over 1 at 0.3 eV, the lowest energy that is looked at, so no onset is given.", "At 633 nm, depending on the polarisation, it reflects 68% across c and 74% along c, a contrast of 6 points.", "The absorption of a small sphere of it in water has no strong, clear peak between 0.5 and 5 eV, but rises to 67 μm² per μm³ by 5 eV. The sphere's plasmon needs ε₁ near −3.5 and a small ε₂."]}, "run_times": {"this_property": ["r²SCAN single point with independent-particle optics (4 atoms, 3,888 k-points, 972-point k-mesh for the optics, 74 bands, k·p interpolation between the k-points, spin-polarised): 73 s on 4 vCPUs (AMD EPYC)."]}}